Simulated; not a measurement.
{"formula": "Li7CrN4", "space_group": "P4_2/nmc", "property": "band gap", "method": {"name": "HSE06, without phonons or spin–orbit coupling", "program": "dft", "known_error": "In our tests on 44 magnetic insulators of 3d metals, HSE06 missed the measured gap, mostly an edge of absorption, by 0.7 eV on average, and was usually too wide."}, "notes": ["HSE06 can open a false gap in a magnetic chalcogenide, pnictide or intermetallic compound of V, Cr, Fe, Co or Ni that is really a metal, or make a real gap far too wide: in one of our tests three times the measured one.", "The remaining notes are on the crystal's structure and ground state.", "r²SCAN can choose the wrong magnetic order, or give one to a crystal that really has none."], "caution": "The crystal's structure or ground state is in some doubt; see the notes after the results.", "structure": {"origin_choice": 2, "cell": {"a": 6.687, "c": 4.804}, "sites": [["Li", "2a", 0.75, 0.25, 0.75], ["Li", "4d", 0.25, 0.25, 0.1599], ["Li", "8f", 0.0128, 0.9872, 0.25], ["Cr", "2b", 0.75, 0.25, 0.25], ["N", "8g", 0.25, 0.524, 0.9571]], "relaxed_in": "r²SCAN", "starting_structure": "a guess, made by putting other elements into another crystal's structure, and relaxing or resizing it with learned potentials"}, "values": {"band_gap_eV": 1.66, "gap_type": "indirect", "valence_top_at": "A", "conduction_bottom_at": "M", "least_direct_gap_eV": 1.77, "least_direct_gap_at": "A", "sizes_of_the_largest_moments_within_atomic_spheres_μB": {"Cr": 0.81}}, "ground_state": {"method": "r²SCAN", "program": "dft", "energy_above_hull_meV_per_atom": 0, "band_gap_eV": 0.09, "magnetic_order": "antiferromagnetic"}, "notes_on_the_results": {"notes": ["The remaining notes are on the crystal's structure and ground state.", "Calculated moments can open a gap as narrow as this crystal's in one that is really a metal, as r²SCAN's do in TaSe₂, though a real gap may also be wider."]}, "run_times": {"this_property": ["HSE06 single point with band energies, 2 runs (24 atoms, 45 k-points, bands at 5 k-points, spin-polarised): 34 to 45 s each on 16 vCPUs (AMD EPYC)."]}}